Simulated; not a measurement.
{"formula": "Ba2AlTe4", "space_group": "P2_1/m", "property": "Seebeck coefficient against doping and temperature", "of": {"carriers": "holes"}, "method": {"name": "Boltzmann equation at a constant relaxation time, on r²SCAN's bands with spin–orbit coupling and without rVV10", "program": "The DFT code and BoltzTraP2 26.3.1", "known_error": "In our tests on six undoped semimetals at 300 K, it had the wrong sign in four, and missed the measured coefficients by 9 to 177 μV/K. In later tests with the DFT code on ScAs and WSi₂, whose bands overlap by over 1 eV, it had the right signs, and missed their small coefficients by up to 7 μV/K. Our only test on a doped crystal whose bands overlap by over 0.1 eV in r²SCAN was Cu₃SbSe₄, which is really a semiconductor, and there it missed measured coefficients by up to 340 μV/K. Our checks add no k-points between the lines that a note describes, so a value can occasionally be off by several times what they show, above all where many bands cross near an edge, as in a supercell."}, "notes": ["Each mass is that of one parabolic band with as many holes and the same conductivity or Seebeck coefficient. Those are of the holes alone, and count the undoped crystal's own among them. The Seebeck mass is null where no such band was found.", "While one sign of carrier conducts, the coefficient depends on how the relaxation time changes with energy, and not on its length. The second set of values has scattering in proportion to the density of states, which in doped crystals missed measurements by more, nearly always falling short, and sometimes had the wrong sign. Among undoped semimetals it had the measured sign in CoSi, NbP, NbAs, TaAs and ScAs, but on r²SCAN's bands not in Fe₂VAl.", "Doping only moves the Fermi level in the static crystal's bands, which is crude at 10²¹ per cm³. Phonon drag and polarons are left out, and whether the crystal can be so doped or so heated isn't calculated."], "caution": "Some of these results are doubtful; see the notes after them.", "values": {"net_doping_per_cm3": [1e+18, 1e+19, 1e+20, 1e+21], "seebeck_coefficient_microvolt_per_K": {"300 K": [null, null, null, -2], "600 K": [0, 0, -1, -4], "900 K": [0, 0, -1, -7]}, "seebeck_coefficient_with_scattering_by_density_of_states_microvolt_per_K": {"300 K": [0, 0, -1, -49], "600 K": [0, 0, -1, -54], "900 K": [-1, -1, -3, -56]}, "seebeck_coefficient_by_axis_microvolt_per_K": {"best conducting": {"300 K": [null, null, null, -2], "600 K": [0, 0, -1, -5], "900 K": [0, 0, -1, -8]}, "second": {"300 K": [null, null, null, 149], "600 K": [6, 7, 9, 165], "900 K": [17, 17, 27, 168]}, "third": {"300 K": [null, null, null, 60], "600 K": [16, 16, 19, 94], "900 K": [45, 46, 57, 148]}}, "conductivity_over_relaxation_time_1e18_per_ohm_m_s": {"300 K": [180, 180, 180, 170], "600 K": [180, 180, 180, 170], "900 K": [180, 180, 180, 170]}, "conductivity_over_relaxation_time_by_axis_1e18_per_ohm_m_s": {"best conducting": {"300 K": [540, 540, 540, 490], "600 K": [540, 540, 530, 500], "900 K": [530, 530, 530, 500]}, "second": {"300 K": [0.19, 0.19, 0.2, 1.2], "600 K": [0.2, 0.2, 0.2, 1.5], "900 K": [0.2, 0.2, 0.21, 1.6]}, "third": {"300 K": [0.17, 0.17, 0.18, 0.48], "600 K": [0.17, 0.17, 0.18, 0.51], "900 K": [0.18, 0.18, 0.19, 0.57]}}, "undoped_seebeck_coefficient_microvolt_per_K": {"300 K": null, "600 K": 0, "900 K": 0}, "undoped_seebeck_coefficient_with_scattering_by_density_of_states_microvolt_per_K": {"300 K": 0, "600 K": 0, "900 K": -1}, "undoped_seebeck_coefficient_by_axis_microvolt_per_K": {"best conducting": {"300 K": null, "600 K": 0, "900 K": 0}, "second": {"300 K": null, "600 K": 6, "900 K": 17}, "third": {"300 K": null, "600 K": 16, "900 K": 45}}, "undoped_conductivity_over_relaxation_time_1e18_per_ohm_m_s": {"300 K": 180, "600 K": 180, "900 K": 180}, "undoped_conductivity_over_relaxation_time_by_axis_1e18_per_ohm_m_s": {"best conducting": {"300 K": 540, "600 K": 540, "900 K": 530}, "second": {"300 K": 0.19, "600 K": 0.2, "900 K": 0.2}, "third": {"300 K": 0.17, "600 K": 0.17, "900 K": 0.18}}, "undoped_carriers_of_each_sign_per_cm3": {"300 K": 1.9e+21, "600 K": 1.9e+21, "900 K": 1.9e+21}, "fermi_level_below_the_valence_band_top_eV": {"300 K": [1.36, 1.37, 1.41, 1.84], "600 K": [1.36, 1.37, 1.41, 1.82], "900 K": [1.36, 1.37, 1.41, 1.79]}, "conductivity_mass_in_electron_masses": {"300 K": [0.6, 0.6, 0.61, 0.76], "600 K": [0.6, 0.6, 0.61, 0.76], "900 K": [0.6, 0.6, 0.61, 0.76]}, "seebeck_mass_in_electron_masses": {"300 K": [null, null, null, null], "600 K": [null, null, null, null], "900 K": [null, null, null, null]}, "highest_power_factor_over_relaxation_time_1e10_W_per_m_K2_s": {"300 K": null}, "doping_at_that_power_factor_per_cm3": {"300 K": null}, "seebeck_coefficient_at_that_power_factor_microvolt_per_K": {"300 K": null}, "overlap_of_these_bands_eV": 2.42}, "structure": {"cell": {"a": 8.034, "b": 6.759, "c": 9.853, "beta": 107.74}, "sites": [["Ba", "2e", 0.219, 0.25, 0.4274], ["Ba", "2e", 0.2627, 0.25, 0.9439], ["Al", "2e", 0.7522, 0.25, 0.8092], ["Te", "2e", 0.8994, 0.25, 0.0804], ["Te", "2e", 0.9233, 0.25, 0.6253], ["Te", "4f", 0.4914, 0.5085, 0.7346]], "relaxed_in": "r²SCAN+rVV10", "starting_structure": "a calculated one from the Alexandria database"}, "ground_state": {"method": "r²SCAN+rVV10", "program": "dft", "energy_above_hull_meV_per_atom": 17, "magnetic_order": "none"}, "notes_on_the_results": {"notes": ["The undoped crystal's own electrons and holes change the coefficient by 10 μV/K or more up to 10²⁰ per cm³ at 300 K, up to 10²¹ at 600 K and up to 10²¹ at 900 K, and the second set's often at heavier doping and lower temperature too. Those values, of which some even have their sign reversed, hang on the overlap, and on giving electrons and holes the same relaxation time. r²SCAN can close a real gap. HSE06 gives these bands no gap.", "The bands have an overlap of 2.42 eV, against an overlap of 2.46 eV without spin–orbit coupling. A narrow gap or an overlap can change much with the method, and these results with it.", "Within 0.3 eV of their top, the valence bands have maxima at the zone-boundary point k = (0, 0, 0.5) (one valley). Here k is in the reciprocal axes of the conventional cell. Valleys with a barrier of under 15 meV between them count as one. Where two bands cross, the interpolation can make the crossing look like a valley.", "The sums count the calculated bands' states within 1.2 eV of the band edges, with BoltzTraP2's limit on the Fermi function's argument (fd._FD_XMAX) set to 60. For the second set, our script finds the mean squared velocity at each energy in bins of 0.005 meV, on up to eight randomly shifted k-meshes.", "BoltzTraP2 interpolated the bands from 2,302 k-points that symmetry leaves distinct, and misses further points in and around the overlap by about 1 meV. The crystal's lattice planes lie up to 9.4 Å apart, so each k-point near a band edge was put on a line of 16 across the zone, at right angles to those planes. As a check, the sums were repeated with lines of half as many, and with a Fourier series that is smoother from one line to the next, and on a coarser mesh of the interpolated bands, each time with other random shifts. That changes the given tables of Seebeck coefficients and conductivities by 4% or less, with a coefficient's size taken as at least 86 μV/K and at most 500. Any that it changes by over 5%, or doesn't give, is null, as is an axis's coefficient wherever its conductivity is. So is any mass or power factor that rests on one, or itself changes by over 10%, or whose best doping isn't settled.", "If the real crystal has a gap, even HSE06 may leave it too narrow or closed, since the structure was relaxed without one, which can move the bonds that set it.", "The undoped values hang on the overlap, and the coefficient above all on the assumption that electrons and holes have the same relaxation time.", "The values without an axis are for grains of all orientations side by side. In so low a symmetry the axes are the conductivity's principal ones, which are found anew at each doping and temperature. It can conduct under 5% as well along the second and along the third as it does at best, so the coefficient there is of little use, and a few carriers of the other sign can set it.", "The highest power factor is sought among the dopings of 10¹⁷ to 10²¹ per cm³ that give the coefficient the carriers' own sign, and leave the Fermi level within 0.5 eV of the overlap. At 600 and 900 K there is no such doping."]}, "run_times": {"this_property": ["r²SCAN single point (14 atoms, 24 k-points): 13 s on 4 vCPUs (AMD EPYC).", "r²SCAN single point (14 atoms, 180 k-points): 20 s on 16 vCPUs (AMD EPYC).", "r²SCAN single point with band energies (14 atoms, 100 k-points, bands at 162 k-points): 25 s on 16 vCPUs (AMD EPYC).", "r²SCAN+SOC single point with band energies, 6 runs (14 atoms, 96 k-points): from 94 s (bands at 28 k-points) to 6.4 min (bands at 198 k-points) on 16 vCPUs, summing to 18 min.", "r²SCAN+SOC single point with band energies, 8 runs (14 atoms, 96 k-points): from 2.6 min (bands at 200 k-points) to 5.6 min (bands at 199 k-points) on 16 vCPUs (Intel Xeon), summing to 28 min.", "BoltzTraP2, band interpolation and Boltzmann transport, 4 runs (14 atoms, 18 bands): from 50 s to 2.0 min (both of those: 2,302 irreducible k-points) on 4 vCPUs (AMD EPYC), summing to 5.3 min.", "BoltzTraP2, band interpolation and search for valleys (14 atoms, 18 bands, 710 irreducible k-points): 11 s on 4 vCPUs (AMD EPYC).", "Together these used 13 vCPU-hours."]}}